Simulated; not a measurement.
{"formula": "YPd2CuAl4", "space_group": "R-3m", "property": "relaxed structure and formation energy", "method": {"name": "r²SCAN", "program": "dft", "known_error": "On alloys and other crystals with few anions or none in our tests, it missed measured formation enthalpies by 0.05 eV per atom and volumes by 1.5% on average. Its competing phases and elements may have used any of our builds. Put on one zero, their energies agreed within 0.13 meV per atom in nine of ten, but about one magnetic run in fifty ended in another state."}, "notes": ["A learned potential took the relaxation's first steps, and DFT finished it. No distortion of lower symmetry was looked for, except any that an order of spins or orbitals brings, so the crystal may be unstable against one.", "The hull is built from a list of measured and predicted phases of these elements, in the same method. Most of those were relaxed by a learned potential and then loosely by DFT, which in a few left the potential's cell as it was.", "In our tests the cohesive energies of 22 transition metals missed by 0.4 eV per atom on average, and a compound carries its elements' errors in proportion.", "The states at the Fermi level are averaged over about 0.1 eV.", "A label such as Al1 counts that element's sites, in the structure's order.", "The formation energy is relative to hcp Y (ferromagnetic in r²SCAN, unlike the real metal; the moments lower that metal by about 40 meV per Y atom), fcc Pd (ferromagnetic in r²SCAN, unlike the real metal; the moments lower that metal by about 10 meV per Pd atom), fcc Cu and fcc Al.", "Our list of phases has no other structure of this formula, so none was compared."], "values": {"formation_energy_eV_per_atom": -0.645, "energy_above_hull_meV_per_atom": 115, "cohesive_energy_eV_per_atom": 4.47, "band_gap_eV": 0.0, "states_at_fermi_level_per_eV_per_atom": 0.33, "unenhanced_sommerfeld_coefficient_mJ_per_K2_per_mol_of_atoms": 0.78, "density_g_per_cm3": 5.87, "volume_Å3_per_atom": 16.72, "magnetic_order": "none", "dimensions_of_bonding": 3, "is_polar": false, "nearest_neighbours_Å": {"Cu–Al": 2.47, "Pd–Al": 2.52, "Y–Al": 3.06}, "neighbours": {"Y": "8 Al (6 at 3.06 and 2 at 3.45 Å) and 6 Pd at 3.48 Å", "Pd": "7 Al (3 at 2.52, 3 at 2.62 and 1 at 2.71 Å), 3 Cu at 3.05 Å and 3 Y at 3.48 Å", "Cu": "8 Al (2 at 2.47 and 6 at 2.59 Å) [cube]", "Al1": "3 Cu at 2.59 Å, 4 Pd (3 at 2.62 and 1 at 2.71 Å), 6 Al (3 at 2.92 and 3 at 3.00 Å) and 1 Y at 3.45 Å", "Al2": "1 Cu at 2.47 Å, 3 Pd at 2.52 Å, 3 Al at 2.92 Å and 3 Y at 3.06 Å"}, "lowest_mixture_of_other_formulas": [{"formula": "YPd2Al3", "space_group": "P6/mmm", "share_of_atoms": 0.534, "formation_energy_eV_per_atom": -0.902, "structure_is_by_analogy": true}, {"formula": "YCu6Al5", "space_group": "Fddd", "share_of_atoms": 0.25, "formation_energy_eV_per_atom": -0.411, "structure_is_by_analogy": true}, {"formula": "Y4Pd9Al24", "space_group": "P-1", "share_of_atoms": 0.14, "formation_energy_eV_per_atom": -0.752, "structure_is_by_analogy": true}, {"formula": "PdAl", "space_group": "P2_13", "share_of_atoms": 0.076, "formation_energy_eV_per_atom": -0.926, "structure_is_from": "the Materials Project"}], "energy_above_that_mixture_meV_per_atom": 115}, "structure": {"cell": {"a": 4.227, "c": 25.934}, "sites": [["Y", "3a", 0, 0, 0], ["Pd", "6c", 0, 0, 0.2375], ["Cu", "3b", 0, 0, 0.5], ["Al", "6c", 0, 0, 0.1329], ["Al", "6c", 0, 0, 0.4047]], "relaxed_in": "r²SCAN", "before_relaxation": {"source": "a calculated one from the Alexandria database", "space_group": "R-3m", "cell": {"a": 4.255, "c": 26.076}, "sites": [["Y", "3a", 0, 0, 0], ["Pd", "6c", 0, 0, 0.2375], ["Cu", "3b", 0, 0, 0.5], ["Al", "6c", 0, 0, 0.1323], ["Al", "6c", 0, 0, 0.4031]]}}, "notes_on_the_results": {"notes": ["No lower state came from starting with parallel or opposed spins."]}, "run_times": {"relaxation_and_ground_state": ["The learned potential PET-MAD, first guess at the structure, which DFT may not use (8 atoms): 10 s on 4 vCPUs (Intel Xeon).", "r²SCAN single point, 7 runs (8 atoms): from 6 s (338 k-points, light settings) to 11 s (338 k-points, spin-polarised, light settings) on 4 vCPUs (AMD EPYC), summing to 62 s.", "r²SCAN single point, 2 runs (16 atoms, spin-polarised, light settings): 10 s (169 k-points) and 13 s (196 k-points) on 16 vCPUs (AMD EPYC).", "r²SCAN relaxation (8 atoms, 338 k-points, 6 steps): 7 s on 16 vCPUs (Intel Xeon).", "r²SCAN single point with band energies (8 atoms, 392 k-points, bands at 180 k-points): 9 s on 16 vCPUs (AMD EPYC).", "Together these used 15 vCPU-minutes."]}}